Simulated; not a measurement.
{"formula": "Be2B", "space_group": "Fm-3m", "property": "the elastic constants, and the bulk, shear and Young's moduli", "method": {"name": "small strains, starting from the crystal as relaxed in r²SCAN+rVV10", "program": "our DFT code", "run_in": "r²SCAN+rVV10", "as_run": ["Our DFT code strained the relaxed crystal, in r²SCAN+rVV10."], "in_general": "The cell is strained slightly along each independent direction, its atoms are relaxed, and the elastic constants are read from the stresses, in the ground state's own method and magnetic order. The moduli are Hill's means for a dense polycrystal at 0 K. They say how a perfect crystal gives at first, and nothing of when it yields or breaks. Our DFT code, VASP or ABINIT gives the forces and stresses, and our own scripts fit the constants to them. Outside our DFT code they also relax the atoms, and they correct VASP's stress for its cutoff."}, "notes": ["Our DFT code strained the relaxed crystal, in r²SCAN+rVV10."], "values": {"bulk_modulus_in_GPa": 149, "shear_modulus_in_GPa": 120, "Young's_modulus_in_GPa": 283}, "structure": {"cell": {"a": 4.568}, "sites": [["Be", "8c", 0.25, 0.25, 0.25], ["B", "4a", 0, 0, 0]], "relaxed_in": "r²SCAN+rVV10", "starting_structure": "a measured one from the Crystallography Open Database"}, "notes_on_the_results": {"notes": ["Elastic constants in GPa (atoms relaxed under strains of about 2%): C₁₁ = 271, C₁₂ = 87.1, C₄₄ = 143.", "A polycrystal, by Hill's mean: bulk modulus 149 GPa, shear modulus 120 GPa, Young's modulus 283 GPa, Poisson's ratio 0.18."]}, "run_times": {"this_calculation": ["Our DFT code, r²SCAN+rVV10 relaxation in a fixed cell for the elastic constants, 2 runs (3 atoms, 23×23×23 k-mesh, 3 steps): 14 to 30 s each on 16 vCPUs (AMD EPYC)."]}}